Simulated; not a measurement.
{"formula": "Sr2Au4GaSi3", "space_group": "P-4m2", "property": "electric field gradients and quadrupole couplings", "method": {"name": "r²SCAN", "program": "dft", "known_error": "These runs use's own PAW data, which differ from the ground state's."}, "notes": ["The gradients are for atoms at rest. Vzz is the tensor's principal value of largest size. A coupling is the size of eQVzz/h, for the isotope's tabulated quadrupole moment Q (Stone, IAEA, INDC(NDS)-0833, 2021). A site's number counts its element's sites in the structure's order.", "Spin–orbit coupling is left out, which can move the gradients at and beside Au. In our tests it moved some heavy elements' by next to nothing, and Bi's in Bi₂Se₃ by over half."], "caution": "Some of these results are doubtful; see the notes after them.", "structure": {"cell": {"a": 4.402, "c": 10.432}, "sites": [["Sr", "2g", 0, 0.5, 0.2477], ["Au", "1a", 0, 0, 0], ["Au", "1b", 0.5, 0.5, 0], ["Au", "2g", 0, 0.5, 0.6322], ["Ga", "1c", 0.5, 0.5, 0.5], ["Si", "1d", 0, 0, 0.5], ["Si", "2g", 0, 0.5, 0.8707]], "relaxed_in": "r²SCAN", "starting_structure": "a calculated one from the Alexandria database"}, "values": {"sites": {"Sr": {"Vzz_1e21_V_per_m2": 2.13, "asymmetry": 0.4, "isotope": "87Sr", "quadrupole_coupling_size_MHz": 15.7, "highest_NQR_line_MHz": 2.58}, "Au1": {"Vzz_1e21_V_per_m2": -5.43, "asymmetry": 0.0, "Vzz_axis": "along c", "isotope": "197Au", "quadrupole_coupling_size_MHz": 71.8, "highest_NQR_line_MHz": 35.9}, "Au2": {"Vzz_1e21_V_per_m2": -4.59, "asymmetry": 0.0, "Vzz_axis": "along c", "isotope": "197Au", "quadrupole_coupling_size_MHz": 60.7, "highest_NQR_line_MHz": 30.4}, "Au3": {"Vzz_1e21_V_per_m2": 6.88, "asymmetry": 0.77, "Vzz_axis": "at right angles to c", "isotope": "197Au", "quadrupole_coupling_size_MHz": 90.9, "highest_NQR_line_MHz": 49.7}, "Ga": {"Vzz_1e21_V_per_m2": -5.19, "asymmetry": 0.0, "isotope": "69Ga", "quadrupole_coupling_size_MHz": 21.5, "highest_NQR_line_MHz": 10.7}, "Si1": {"Vzz_1e21_V_per_m2": -2.45, "asymmetry": 0.0}, "Si2": {"Vzz_1e21_V_per_m2": 0.43, "asymmetry": 0.96}}}, "ground_state": {"method": "r²SCAN", "program": "dft", "energy_above_hull_meV_per_atom": 13, "magnetic_order": "none"}, "notes_on_the_results": {"notes": ["At Au1, a coarser mesh of k-points changes the gradient by 8%.", "At Au2, a coarser mesh of k-points changes the gradient by 6%.", "At Au3, a coarser mesh of k-points changes the gradient by 8%.", "By Löwdin's projections in the DFT code, Au1's d orbitals hold 9.57 electrons, and dxy + dx²−y² − (dxz + dyz)/2 − dz² is +0.02, with z along the axis of Vzz; Au2's d orbitals hold 9.57 electrons, and dxy + dx²−y² − (dxz + dyz)/2 − dz² is +0.01, with z along the axis of Vzz; Au3's d orbitals hold 9.51 electrons, and dxy + dx²−y² − (dxz + dyz)/2 − dz² is 0.00, with z along the axis of Vzz. These counts move charge from anions to cations, so they compare only between sites with like neighbours, and to about 0.03 electron. A positive imbalance makes Vzz more positive, but uneven p orbitals, which aren't counted, often outweigh it.", "The gradient at Au1, Au2 and Au3 is less sure than the known error says. Those of linear gold(I) were 11 to 38% too small, and those of square-planar gold(III) up to 1.9 mm/s off, most of all where the measured one is near zero.", "At Sr, Ga, Si1 and Si2, a coarser mesh of k-points may change the gradient by up to a quarter, or by 0.04 × 10²¹ V/m² where it is small.", "Where the asymmetry is near 1, Vzz's sign and axis say little."]}, "run_times": {"this_property": ["r²SCAN single point with electric field gradients (10 atoms, 1,960 k-points): 3.0 min on 4 vCPUs (Intel Xeon).", "r²SCAN single point with electric field gradients on a coarser k-mesh as a check (10 atoms, 968 k-points): 59 s on 4 vCPUs (Intel Xeon).", "r²SCAN single point (10 atoms, 432 k-points): 38 s on 4 vCPUs (AMD EPYC).", "Together these used 18 vCPU-minutes."]}}